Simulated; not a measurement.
{"formula": "Cs8Ga5H15", "space_group": "Fd-3", "property": "orbital make-up of the electronic states", "method": {"name": "r²SCAN, with Löwdin's projections of the states", "program": "our DFT code", "known_error": "In our tests on 61 crystals, our DFT code and VASP agreed within 0.05 eV on a centre and 1 point on a share nine times in ten, but another choice of orbitals often changes a share by 10 to 60% of itself, and typically moves a centre by 0.1 eV, or by 0.3 for an early metal's d and 0.7 for a metal's p."}, "notes": ["Our DFT code projects the states on free atoms' orbitals, made orthogonal by Löwdin's method, and our own script averages over energy, so counts and shares are approximate.", "A shell's centre is the mean energy of the middle 80% of its filled states, over all its element's atoms, and its marks are the means around their 10% and 90% points. Its count includes its share of the bonds, so a formally empty shell has one too.", "Energies are from the valence-band top, and states are counted down to −12 eV, or −17 for Cs 5p, Ga 4s and Ga 4p. A shell may have gaps between its marks, so its centre is a mean and needn't be a level. Weight in a distant band can pull a mark far out, and the centre too.", "The shares of the highest filled and the lowest empty state are means over any states that are degenerate with them. Those within 0.3 eV can differ, since a flatter band nearby can outweigh that state.", "The empty d shell of Cs isn't projected on, so the other atoms' shares take in part of that weight.", "These states are calculated without spin–orbit coupling, which would split Cs 5p.", "The remaining notes are on the crystal's structure and ground state.", "The gap in r²SCAN is typically 20 to 30% too narrow, by our tests."], "caution": "Some of these results are doubtful; see the notes after them.", "values": {"filled_shells": {"Cs 5p": {"electrons_per_atom": 6.0, "centre_eV": -8.56, "lower_mark_eV": -9.2, "upper_mark_eV": -8.0}, "Ga 4s": {"electrons_per_atom": 1.0, "centre_eV": -6.28, "lower_mark_eV": -8.0, "upper_mark_eV": -2.1}, "Ga 4p": {"electrons_per_atom": 2.3, "centre_eV": -1.92, "lower_mark_eV": -5.8, "upper_mark_eV": -0.1}, "H 1s": {"electrons_per_atom": 1.3, "centre_eV": -2.49, "lower_mark_eV": -6.9, "upper_mark_eV": -0.2}}, "shares_within_0.3_eV_of_the_valence_band_top_percent": {"Ga 4p": 48, "H 1s": 38, "Ga 4s": 6, "the rest": 9}, "shares_within_0.3_eV_of_the_conduction_band_bottom_percent": {"Ga 4p": 13, "H 1s": 11, "Ga 4s": 6, "the rest": 69}, "shares_of_the_highest_filled_state_percent": {"Ga 4p": 48, "H 1s": 40, "Ga 4s": 6, "the rest": 7}, "shares_of_the_lowest_empty_state_percent": {"Ga 4p": 12, "H 1s": 9, "Ga 4s": 7, "the rest": 72}}, "structure": {"origin_choice": 2, "cell": {"a": 17.268}, "sites": [["Cs", "16c", 0, 0, 0], ["Cs", "48f", 0.4496, 0.125, 0.125], ["Ga", "8a", 0.125, 0.125, 0.125], ["Ga", "32e", 0.2082, 0.2082, 0.2082], ["H", "8b", 0.625, 0.625, 0.625], ["H", "16d", 0.5, 0.5, 0.5], ["H", "96g", 0.0451, 0.0572, 0.3015]], "relaxed_in": "r²SCAN", "starting_structure": "a measured one, of the deuterated compound, from the Crystallography Open Database"}, "ground_state": {"method": "r²SCAN", "program": "our DFT code", "energy_above_hull_meV_per_atom": 0, "magnetic_order": "none"}, "notes_on_the_results": {"notes": ["The highest energy at which Cs 5p holds most of the states is −8.06 eV, and the next band begins 0.45 eV above that.", "The rest of the states lies in shells that aren't named, such as most elements' outer s, or in no orbital, as between the atoms. At the conduction-band bottom it is so large that the named shells are a poor description. Most metals' empty p shells aren't projected on, so their neighbours' counts and shares take in part of that weight."]}, "run_times": {"this_property": ["Our DFT code, r²SCAN single point with density of states (56 atoms, 3×3×3 k-mesh, 6×6×6 k-mesh for the density of states): 81 s on 16 vCPUs (AMD EPYC)."]}}